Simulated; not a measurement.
{"material": "PtSSe on WSe₂", "family": "stacked monolayers of transition-metal dichalcogenides", "design": {"first": "WSe2", "second": "PtSSe"}, "what": "The band offsets of one monolayer on another. The barrier for an electron is the second sheet's conduction edge less the first's, and for a hole the first's valence edge less the second's. Where a sheet's two faces are of different elements, the one named last faces the other sheet. A polar sheet's free structure may be given either way up. No sheet's stability was tested. Structures are Cartesian, in Å.", "method": "Each free sheet is relaxed in r²SCAN+rVV10 within its structure type, after a rough relaxation in PBEsol. Its band edges against the vacuum are HSE06's, with r²SCAN's shift by spin–orbit coupling. A slightly strained common cell, relaxed in r²SCAN+rVV10, adds the dipole that joining makes. It stands for a twisted or incommensurate stack, on which the spacing and binding depend. The sheets' mixing of states and screening of each other are left out, as are excitons, and an alloy is one ordered cell. All is in VASP, without spin polarisation.", "check_against_measurements": {"summary": "Five measured barriers for electrons, all between dichalcogenides of Mo, W or Pt, were missed by 0.07 eV on average, and the difference between two that share a sheet by 0.13 eV, against 0.29 for predicting no change. Three are differences of excitons' energies that neglect their binding, so are probably too small (Baranowski 2017, Catanzaro 2023, Zhao 2024), one is converted from a valence offset (Li 2021, with Goryca 2019's gaps), and the only one from tunnelling spectra was missed by 0.26 eV (Zhang 2025). No polar sheet, no sheet of Zr, Hf or Pd, and no gap or binding energy was checked.", "properties": {"barrier for electrons": {"bar": "missed, with only five measured junctions and four independent changes, where it asks for six of each (their error in a change was 0.13 eV, against 0.29 for predicting none)", "least_change_taken_as_resolved": "0.3 eV"}}, "failed": {"barrier for holes": "an error in a change of 1.12 eV, against a bar of 0.35 and 1.07 for predicting no change, mostly through three doubtful measurements among nine"}}, "first": {"name": "WSe2", "formula": "WSe2", "structure_type": "trigonal prisms, like MoS₂", "edges_against_the_facing_vacuum_eV": {"r2SCAN": {"valence": -5.308, "conduction": -3.622}, "HSE06": {"valence": -5.493, "conduction": -3.472}, "HSE06_with_spin_orbit_shift": {"valence": -5.248, "conduction": -3.527}}, "edges_in_this_cell's_zone": ["K", "K"], "gap_eV": 1.72, "least_direct_gap_eV": 1.72, "vacuum_rise_from_far_to_facing_side_eV": -0.0, "before_relaxing": {"symbols": ["Se", "W", "Se"], "cell": [[3.3667, 0.0, 0.0], [-1.68335, 2.915648, 0.0], [0.0, 0.0, 17.362545]], "positions": [[-0.0, 1.943765, 7.0], [0.0, 0.0, 8.681272], [-0.0, 1.943765, 10.362545]]}, "relaxed": {"symbols": ["Se", "W", "Se"], "cell": [[3.304491, 0.0, 0.0], [-1.652245, 2.861773, 0.0], [0.0, 0.0, 17.333978]], "positions": [[-0.0, 1.907849, 7.0], [-0.0, 0.0, 8.666989], [-0.0, 1.907849, 10.333978]]}}, "second": {"name": "PtSSe", "formula": "PtSeS", "structure_type": "octahedra, like CdI₂", "edges_against_the_facing_vacuum_eV": {"r2SCAN": {"valence": -5.9, "conduction": -4.115}, "HSE06": {"valence": -6.179, "conduction": -3.911}, "HSE06_with_spin_orbit_shift": {"valence": -6.042, "conduction": -3.931}}, "edges_in_this_cell's_zone": ["Γ", "0.45 Å⁻¹ from Γ"], "gap_eV": 2.111, "least_direct_gap_eV": 2.29, "vacuum_rise_from_far_to_facing_side_eV": -0.744, "before_relaxing": {"symbols": ["S", "Pt", "Se"], "cell": [[3.4463, 0.0, 0.0], [-1.72315, 2.984583, 0.0], [0.0, 0.0, 16.970596]], "positions": [[-0.0, 1.989722, 7.0], [0.0, 0.0, 8.359818], [1.72315, 0.994861, 9.970596]]}, "relaxed": {"symbols": ["S", "Pt", "Se"], "cell": [[3.606292, 0.0, 0.0], [-1.803146, 3.12314, 0.0], [0.0, 0.0, 16.576884]], "positions": [[-0.0, 2.082093, 7.0], [-0.0, 0.0, 8.224162], [1.803146, 1.041047, 9.576884]]}}, "alignment": "type II, with electrons in PtSSe and holes in WSe₂, 1.38 eV apart", "barriers_from_first_into_second_eV": {"electron": -0.336, "hole": 0.727}, "stack": {"principal_strains": [[-0.0186, -0.0186], [0.0197, 0.0197]], "spacing_A": 3.556, "rigid_binding_meV_per_A2": 16.08, "rise_of_second_sheet_by_the_dipole_eV": 0.067, "before_relaxing": {"symbols": ["Se", "W", "Se", "Se", "W", "Se", "Se", "W", "Se", "Se", "W", "Se", "Se", "W", "Se", "Se", "W", "Se", "Se", "W", "Se", "Se", "W", "Se", "Se", "W", "Se", "S", "Pt", "Se", "S", "Pt", "Se", "S", "Pt", "Se", "S", "Pt", "Se", "S", "Pt", "Se", "S", "Pt", "Se", "S", "Pt", "Se"], "cell": [[9.729191, 0.0, 0.0], [-4.864596, 8.425727, 0.0], [0.0, 0.0, 23.186862]], "positions": [[-0.0, 1.872384, 7.0], [0.0, 0.0, 8.666989], [-0.0, 1.872384, 10.333978], [-1.621532, 4.68096, 7.0], [-1.621532, 2.808576, 8.666989], [-1.621532, 4.68096, 10.333978], [-3.243064, 7.489535, 7.0], [-3.243064, 5.617151, 8.666989], [-3.243064, 7.489535, 10.333978], [3.243063, 1.872384, 7.0], [3.243064, 0.0, 8.666989], [3.243063, 1.872384, 10.333978], [1.621532, 4.68096, 7.0], [1.621532, 2.808576, 8.666989], [1.621532, 4.68096, 10.333978], [-0.0, 7.489535, 7.0], [0.0, 5.617151, 8.666989], [-0.0, 7.489535, 10.333978], [6.486127, 1.872384, 7.0], [6.486128, 0.0, 8.666989], [6.486127, 1.872384, 10.333978], [4.864595, 4.68096, 7.0], [4.864596, 2.808576, 8.666989], [4.864595, 4.68096, 10.333978], [3.243064, 7.489535, 7.0], [3.243064, 5.617151, 8.666989], [3.243064, 7.489535, 10.333978], [5.869538, 0.97245, 16.186862], [7.259422, 2.57735, 14.9627], [5.174596, 2.978575, 13.609978], [3.089769, 3.379801, 16.186862], [4.479654, 4.984701, 14.9627], [2.394827, 5.385926, 13.609978], [-2.469769, 8.194502, 16.186862], [3.784711, 1.373675, 14.9627], [1.699884, 1.7749, 13.609978], [0.31, 5.787151, 16.186862], [1.699885, 7.392051, 14.9627], [-0.384942, 7.793276, 13.609978], [-0.384942, 2.176126, 16.186862], [1.004942, 3.781026, 14.9627], [-1.079885, 4.18225, 13.609978], [3.784712, 6.990827, 16.186862], [0.31, 0.17, 14.9627], [7.954364, 0.571225, 13.609978], [6.56448, 4.583476, 16.186862], [-1.774827, 6.188376, 14.9627], [5.869538, 6.589601, 13.609978]]}, "relaxed": {"symbols": ["Se", "W", "Se", "Se", "W", "Se", "Se", "W", "Se", "Se", "W", "Se", "Se", "W", "Se", "Se", "W", "Se", "Se", "W", "Se", "Se", "W", "Se", "Se", "W", "Se", "S", "Pt", "Se", "S", "Pt", "Se", "S", "Pt", "Se", "S", "Pt", "Se", "S", "Pt", "Se", "S", "Pt", "Se", "S", "Pt", "Se"], "cell": [[9.729191, 0.0, 0.0], [-4.864596, 8.425727, 0.0], [0.0, 0.0, 23.44574]], "positions": [[-0.000149, 1.871987, 7.002732], [-0.000283, 0.000377, 8.694936], [-0.001403, 1.872966, 10.387743], [-1.621764, 4.681189, 7.000517], [-1.621762, 2.808706, 8.693928], [-1.624525, 4.684872, 10.378897], [-3.243495, 7.49048, 7.001764], [6.484126, 5.619533, 8.692128], [-3.239976, 7.492947, 10.383095], [3.243696, 1.87296, 7.00223], [3.244961, 0.00084, 8.691509], [3.246397, 1.872275, 10.38685], [1.62119, 4.680287, 7.001114], [1.621222, 2.806517, 8.694144], [1.617743, 4.677938, 10.382768], [0.000832, 7.48889, 7.0], [-0.000296, 5.616075, 8.689392], [0.0031, 7.486368, 10.376004], [6.486413, 1.87277, 7.002331], [6.48858, 0.000113, 8.692621], [6.486277, 1.872593, 10.387025], [4.863993, 4.681003, 7.002413], [4.865606, 2.8093, 8.694921], [4.863735, 4.681995, 10.388112], [3.243734, 7.48922, 7.002489], [3.242183, 5.616039, 8.694141], [3.243248, 7.486483, 10.386771], [5.869734, 0.972094, 16.44437], [7.259119, 2.576605, 15.252047], [5.172981, 2.978678, 13.938142], [3.088911, 3.380104, 16.44574], [4.479299, 4.984173, 15.253784], [2.398285, 5.387903, 13.940401], [-2.470729, 8.194208, 16.443672], [3.783964, 1.374729, 15.254568], [1.700841, 1.775753, 13.93834], [0.31081, 5.787487, 16.44375], [1.700234, 7.392724, 15.251478], [-0.388686, 7.796381, 13.94574], [-0.384174, 2.175944, 16.44333], [1.00555, 3.781469, 15.253015], [-1.076311, 4.179395, 13.943587], [3.784536, 6.991072, 16.442931], [0.309648, 0.169688, 15.24889], [7.953259, 0.573335, 13.93788], [6.564497, 4.583092, 16.444905], [-1.775632, 6.187967, 15.253029], [5.866985, 6.584192, 13.940153]]}}, "run_times": ["r²SCAN+rVV10 relaxation of a free sheet in VASP, on 10×10 k-points (3 atoms): 314 s on 16 vCPUs (Intel Xeon).", "r²SCAN and HSE06 bands of a free sheet in VASP, on 18×18 k-points, 2 runs (3 atoms): 209 to 274 s each on 16 vCPUs (AMD EPYC, Intel Xeon).", "r²SCAN bands of a free sheet with spin–orbit coupling in VASP, on 36×36 k-points, 2 runs (3 atoms): 374 to 575 s each on 16 vCPUs (AMD EPYC, Intel Xeon).", "r²SCAN+rVV10 relaxation of a free sheet in VASP, on 9×9 k-points (3 atoms): 334 s on 16 vCPUs (Intel Xeon).", "r²SCAN+rVV10 search for the stack's spacing in VASP, on 3×3 k-points (48 atoms): 1,488 s on 16 vCPUs (Intel Xeon).", "r²SCAN+rVV10 relaxation of the stack in VASP, on 3×3 k-points (48 atoms): 739 s on 16 vCPUs (AMD EPYC).", "r²SCAN+rVV10 energy and dipole of the stack in VASP, on 3×3 k-points (48 atoms): 352 s on 16 vCPUs (AMD EPYC).", "r²SCAN+rVV10 energy and dipole of the stack's lower sheet in VASP, on 3×3 k-points (27 atoms): 600 s on 16 vCPUs (Intel Xeon).", "r²SCAN+rVV10 energy and dipole of the stack's upper sheet in VASP, on 3×3 k-points (21 atoms): 371 s on 16 vCPUs (Intel Xeon)."]}